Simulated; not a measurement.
{"formula": "Na2CeVF8", "space_group": "P2/m", "property": "refractive index and optical absorption", "method": {"name": "r²SCAN+U by independent particles, moved to HSE06's gap, without excitons, local fields, phonons or spin–orbit coupling", "program": "dft", "known_error": "We have no test on magnets, and in our tests on 54 other crystals with direct gaps over 1.2 eV, it missed the refractive index measured below the gap by 3% on average."}, "notes": ["Spin–orbit coupling, which is left out, splits a partly filled f shell, and may change the gap and this spectrum markedly.", "The onsets share the error of HSE06's gap. In our tests on 44 magnetic insulators of 3d metals, HSE06 missed the measured gap, mostly an edge of absorption, by 0.7 eV on average, and was usually too wide.", "Coordinates of k are in the reciprocal axes of the conventional cell.", "The remaining notes are on the crystal's structure and ground state.", "In our tests on five chlorides and bromides, the gap in r²SCAN with a U was up to 1.5 eV too narrow. We have tested no fluoride, whose gap may be several eV too narrow.", "r²SCAN+U can choose the wrong magnetic order, or give one to a crystal that really has none."], "caution": "Some of these results are doubtful; see the notes after them.", "structure": {"cell": {"a": 4.198, "b": 7.168, "c": 5.367, "beta": 92.67}, "sites": [["Na", "2i", 0, 0.2706, 0], ["Ce", "1g", 0.5, 0, 0.5], ["V", "1h", 0.5, 0.5, 0.5], ["F", "2m", 0.0346, 0, 0.253], ["F", "2n", 0.1296, 0.5, 0.2819], ["F", "4o", 0.3973, 0.2823, 0.7186]], "relaxed_in": "r²SCAN+U (U = 1 eV on Ce and 1 eV on V)", "starting_structure": "a calculated one from the Alexandria database"}, "values": {"refractive_index_at_long_wavelengths": 1.48, "electronic_permittivity": 2.2, "refractive_index_at_589_nm": 1.49, "refractive_index_at_589_nm_by_polarisation": {"at 38° from c": 1.46, "along b": 1.5, "at 41° from a": 1.52}, "birefringence_at_long_wavelengths": 0.065, "birefringence_at_589_nm": 0.068, "abbe_number": 72, "onset_of_direct_absorption_at_1_per_μm_eV": 5.55, "onset_above_band_gap_eV": 2.7, "onset_of_direct_absorption_at_10_per_μm_eV": 7.24, "direct_absorption_at_589_nm_per_μm": 0, "efficiency_of_an_ideal_solar_cell_0.5_μm_thick_by_direct_absorption_percent": 0.0}, "ground_state": {"method": "r²SCAN+U", "program": "dft", "energy_above_hull_meV_per_atom": 81, "magnetic_order": "ferromagnetic", "kind_of_order_is_decided_in_this_method": false}, "notes_on_the_results": {"notes": ["Every transition is moved up by 2.08 eV, which makes the least direct gap 2.87 eV, as in HSE06. That is also its band gap, to within 0.02 eV.", "The transition across r²SCAN+U's least direct gap, at the zone-boundary point k = (0.5, 0, 0), is forbidden or nearly so: its Kane energy 2|p|²/m is under 0.01 eV. No transition at that point up to 3.0 eV higher has a mean Kane energy of 1 eV.", "Direct absorption that is under 1 per μm, but can still matter in a thick piece, begins at the least direct gap of 2.87 eV.", "Some polarisation reaches 1 per μm at 4.32 eV, and each has done so by 6.85 eV. But they don't all reach it at once until 7.18 eV.", "Up to 10 eV, the mean ε₂, smoothed by 0.1 eV, has peaks of 0.49 at 7.3 eV and 0.45 at 8.5 eV.", "Sunlight (AM1.5G) offers 2.7 mA/cm² above the band gap of 2.85 eV, of which a film 500 nm thick on a mirror, with no reflection at its front, absorbs 0.0. With only the radiative loss of a perfect absorber with that gap, a film's efficiency would be 0.0%. That is as uncertain as the absorption near the edge.", "The shift exceeds the gap that it corrects, so the strength of the absorption near the edge is uncertain. Where that absorption is strong, the index is uncertain too, even at long wavelengths. In a magnet one shift for all transitions is crude, and those within an ion's own shell, which colour many such crystals, are missing. r²SCAN+U misplaces the f levels of Ce, so the transitions from or to them are unreliable.", "The remaining notes are on the crystal's structure and ground state.", "The magnetic order is undecided, since the lowest states are too close to rank with confidence."]}, "run_times": {"this_property": ["HSE06 single point with band energies (12 atoms, 48 k-points, bands at 4 k-points, spin-polarised): 9.0 min on 16 vCPUs (Intel Xeon).", "r²SCAN+U single point with independent-particle optics, 2 runs (12 atoms, 240 k-points, spin-polarised): 1.8 min (1 k-point for the optics, 33 empty bands) and 6.8 min (53 empty bands, k·p interpolation between the k-points) on 16 vCPUs (Intel Xeon).", "Together these used 4.7 vCPU-hours."]}}